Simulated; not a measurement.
{"formula": "ScSnO2F", "space_group": "P4mm", "property": "band gap under pressure", "method": {"name": "r²SCAN, from cells of slightly less and more volume with the shape and atoms relaxed, at 0 K", "program": "dft", "known_error": "In our tests of r²SCAN on nine mostly stiff crystals without moments, the gap's dE/d ln V was on average 1.0 eV from the measured one and its dE/dP 7 meV per GPa, though a soft crystal's error per GPa can be many times that."}, "notes": ["The slopes leave out spin–orbit coupling, which can change them.", "The remaining notes are on the crystal's structure and ground state.", "The gap in r²SCAN is typically 20 to 30% too narrow, by our tests."], "caution": "Some of these results are doubtful; see the notes after them.", "values": {"gap_slope_with_pressure_meV_per_GPa": null, "gap_slope_with_log_volume_eV": null, "least_direct_gap_slope_with_log_volume_eV": 6.02, "hydrostatic_bulk_modulus_GPa": 37.8}, "structure": {"cell": {"a": 3.947, "c": 4.719}, "sites": [["Sc", "1a", 0, 0, 0], ["Sn", "1b", 0.5, 0.5, 0.3815], ["O", "2c", 0.5, 0, 0.1313], ["F", "1a", 0, 0, 0.5843]], "relaxed_in": "r²SCAN", "starting_structure": "a calculated one from the Open Quantum Materials Database"}, "ground_state": {"method": "r²SCAN", "program": "dft", "energy_above_hull_meV_per_atom": 128, "band_gap_eV": 2.48, "band_gap_with_spin_orbit_eV": 2.47, "magnetic_order": "none"}, "notes_on_the_results": {"notes": ["With 2% less and more volume (steps of 0.02 in ln V), and the shape and atoms relaxed, the pressure changes by +0.84 and −0.67 GPa, which is a bulk modulus of 37.8 GPa. Each 1% of volume changes a by −0.09% and c by 1.19%.", "The r²SCAN gap changes by −17 meV when squeezed and by +25 meV when stretched. Those make no single slope. The squeezed side alone gives a dE/d ln V of 0.85 eV and the stretched side 1.27, and neither counts as a result.", "The least direct gap changes by −124 meV when squeezed and by +117 meV when stretched, so its dE/d ln V is 6.02 eV and its dE/dP is −159.4 meV per GPa."]}, "run_times": {"this_property": ["r²SCAN relaxation in a fixed cell, 5 runs (5 atoms, 490 k-points): from 11 s (1 step) to 25 s (4 steps) on 4 vCPUs (Intel Xeon), summing to 99 s.", "r²SCAN single point with band energies, 3 runs (5 atoms, bands at 41 k-points): from 6 s (128 k-points) to 6 s (108 k-points) on 4 vCPUs (Intel Xeon), summing to 18 s.", "Together these used 7.8 vCPU-minutes."]}}